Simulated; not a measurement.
{"formula": "LaPtGa2Al", "space_group": "Imm2", "property": "surface energy and work function", "of": {"face": "(0 1 1)", "terminations": ["half a plane of La, with Al at 0.98 Å beneath it as cut", "half a plane of La, with Ga at 1.05 Å beneath it as cut"]}, "method": {"name": "r²SCAN on a slab", "program": "dft", "known_error": "In our r²SCAN tests, work functions were 0.2 eV too low on average and up to 0.7 (37 faces of 16 crystals), and five elements' mean surface energies within 21% of measurement; compounds' are untested."}, "notes": ["The surface stress is rough: in our test on one face of a metal, it went from 0.8 to 1.9 N/m with the mesh and the thickness.", "The cut leaves half of one plane on each side, and a face that ends in a whole plane can have very different values.", "The cut breaks 16.1 La–Ga (3.21 to 3.51 Å), 12.1 Ga–Al (2.72 to 3.06 Å), 8.1 La–Al (3.38 to 3.51 Å), 8.1 La–Pt (3.41 Å) and 4.0 Pt–Ga (2.52 Å) bonds per nm², for the two new faces together.", "The slab's two sides differ, so its energy and stress are their means, and any pair of numbers is in the order of the terminations.", "The slab is bare and stoichiometric. A learned potential (PET-OMat) chose its cut and starting positions, from which r²SCAN relaxed it, with its middle held. A reconstruction may have been missed, and no other thickness was tried.", "The values leave out spin–orbit coupling."], "values": {"mean_surface_energy_J_per_m2": 1.41, "work_function_eV": [3.01, 2.84], "mean_tensile_surface_stress_averaged_over_directions_N_per_m": 1.1, "outer_atoms_move_out_from_slab_middle_A": [{"La": -0.28}, {"La": -0.36}]}, "structure": {"cell": {"a": 4.287, "b": 4.359, "c": 10.728}, "sites": [["La", "2a", 0, 0, 0], ["Pt", "2a", 0, 0, 0.3589], ["Ga", "2a", 0, 0, 0.5919], ["Ga", "2b", 0, 0.5, 0.2413], ["Al", "2b", 0, 0.5, 0.7434]], "relaxed_in": "r²SCAN", "starting_structure": "a calculated one from the Alexandria database", "slab": {"atoms": 40, "thickness_A": 16.2, "surface_cell": {"a": 6.17, "b": 8.57, "gamma": 110.3}}}, "ground_state": {"method": "r²SCAN", "program": "dft", "energy_above_hull_meV_per_atom": 20, "magnetic_order": "none"}, "notes_on_the_results": {"notes": ["Another cut of this face gives 1.39 J/m², as the mean of its two sides."]}, "run_times": {"this_property": ["The learned potential PET-OMat, first guess at the structure, which DFT may not use (5 atoms): 9 s on 4 vCPUs (Intel Xeon).", "The learned potential PET-OMat, screening and relaxations of candidate slabs, 3 runs (at most 112 atoms): from 31 s (1 face) to 1.7 min (12 faces) on 16 vCPUs, summing to 3.1 min.", "r²SCAN relaxation in a fixed cell, 5 runs (cell with vacuum): from 25 s (20 atoms, 81 k-points, 5 steps) to 98 s (30 atoms, 36 k-points, 6 steps) on 16 vCPUs, summing to 4.6 min.", "r²SCAN single point, 8 runs: from 19 s (5 atoms, 2,873 k-points) to 1.9 min (40 atoms, 63 k-points, cell with vacuum) on 16 vCPUs, summing to 7.4 min.", "r²SCAN single point, 2 runs (5 atoms): 34 s (13×13×13 k-mesh) and 1.9 min (2,025 k-points) on 4 vCPUs (Intel Xeon).", "Together these used 4.2 vCPU-hours.", "These runs were for 5 cuts of its faces together."]}}